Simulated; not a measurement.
{"subject": "A step of wet etching: the Si–Si bond of Si(OH)₃–SiH₂BH₃⁻, attacked in water by HF, with 3 further water molecules", "context": "The cluster is a free molecule that stands for one site of boron-doped silicon, with no lattice to hold it. The etchant is met in dilute HF. Clusters and etchants are crossed systematically, so this needn't be a workable etch, and one step's rate isn't a film's etch rate.", "cluster_smiles": "[BH3-][SiH2:2][Si:1](O)(O)O", "etchant_smiles": "[FH:3]", "numbered_atoms": "1 is the centre, 2 leaves it, and 3 or an atom like it attacks. Protons on N, O, S and halogens are free to move, so the names are of the starting forms.", "total_charge": -1, "method": {"search": "A learned potential (OrbMol-v2), with a correction for the solvent that we fitted to DFT, searched at random for the complexes, intermediates and saddles, with protons passing directly or by way of the other molecules. It kept only paths on which the named etchant breaks the named bond, though a water may bind the centre too, and which leave the cluster's other bonds whole. So an attack by another of the molecules, on another bond or on a capping group may be faster. Most of that search ran on a quicker network that we taught to copy the potential, which then refined the lowest. All structures are closed shells, so no path by way of radicals, or of the solid's own electrons and holes, was searched.", "structures_and_vibrations": "B3LYP-D4 in PySCF, in a C-PCM continuum of water with SMD's radii (but at least 2 Å for metals), then converged the lowest candidates, followed each saddle downhill to both its ends by relaxations in short steps, and gave the vibrations, by differences of its forces. Its basis is def2-SVP on H to F, and def2-TZVP on heavier atoms without the main groups' f functions, with diffuse functions on N, chalcogens and halogens. Every structure, vibration and energy here is from DFT or beyond. ", "energies": "Final energies are single points by PySCF, in the def2-TZVPD basis with density fitting, in SMD's continuum of water at 25 °C, with SMD18's radii for Br and I and at least 2 Å for each metal. Elements past Kr have def2's scalar-relativistic core potentials, and there is no other relativity, no spin–orbit coupling and no counterpoise correction. The second continuum is C-PCM, with 1.2 times the van der Waals radii (1.32 Å for H, and at least 2.4 Å for metals) and no surface tensions. The values in a vacuum are on the same structures. There most ions with two or more negative charges don't bind their last electrons, which only the basis holds in. CCSD(T) is a composite estimate of its basis limit in a vacuum, with ωB97M-V's solvation energy added: Hartree–Fock in quadruple zeta, MP2's correlation extrapolated from triple and quadruple zeta (both by PySCF), and Psi4's DLPNO-CCSD(T) less its local MP2 in triple zeta, with its normal cut-offs, but for a tight one on pairs and looser ones on triples. The bases are jun-cc-pV(n+d)Z for H, B to F and Al to Cl, cc-pwCVnZ for the d block, and aug-cc-pwCVnZ less its highest diffuse shell for the heavier p block, with core potentials from Cu on. The d block's outer cores and the heavier p block's d shells are correlated, and other cores are frozen. On 14 small reactions of ours, the local approximation was 0.014 eV (0.6% of their mean size) from canonical CCSD(T) on average, and at most 0.04 eV (3%), and bound every complex a little too weakly.", "charges_and_bond_orders": "Charges, Wiberg's bond orders (both in intrinsic atomic orbitals) and frontier levels are ωB97M-V's in SMD. Atoms are numbered by their lines in that point's own structure, and angles are in degrees.", "free_energies": "A free energy adds to each method's energy the zero-point and thermal terms of a rigid rotor and harmonic oscillator, with Grimme's free-rotor entropy for soft modes, at 1 mol/L. Each state is the lowest arrangement that was found for it, with no symmetry number or entropy of conformers, so values are for one bond. Changes of conformer and of hydrogen bonds, the moves of protons away from an intermediate's centre or within the reactants' and products' complexes, and a metal's uptake of water are all taken to be fast.", "barriers_and_rates": "The barrier is the largest rise in free energy along the path, from the separate reactants, their complex, or any intermediate that is reached before that rise's top. B3LYP-D4, with estimated thermal terms, judges which minima off the path are so reached. But where such a minimum seemed deep enough to raise the barrier, and its way in lay within about 30 kJ/mol of that top, ωB97M-V at 25 °C settles it for all methods. Every method's barrier is along the path that is lowest by ωB97M-V, which needn't be its own lowest. Rates are Eyring's, with no tunnelling or recrossing. The continuum is that of pure water at 25 °C at every temperature, which is a rough stand-in for a hot or concentrated bath, and its own entropy is counted in the energy. Bringing molecules together costs a gas's entropy here, so a barrier from the separate reactants probably grows too fast with temperature, by roughly 15 kJ/mol in 100 K, and these rates give no reliable activation energy."}, "known_errors": "These calculations missed their check against measurements, in every method. On 31 measured rates of molecules in water, ωB97M-V's barriers are 13 kJ/mol (17%) off on average, which is over a hundredfold in rate. It orders 49 of 53 clearly different pairs of molecules' rates rightly, but its differences are about as far off as the measured ones are large. Against 19 etch rates of Si, Ge and their compounds, each taken as one site's barrier, it's 27 kJ/mol (30%) off, and orders only 16 of 21 clear pairs rightly, so it doesn't predict selectivities. Its 22 activation energies are 30 kJ/mol (51%) too low on average. No molecule tested an oxidation, fluoride's attack on Si, or any bond of Si or Ge but Si–O, and nothing tested HfO₂, ZrO₂, a low-k film or any III–V compound but AlN. For Si–Si and Si–H bonds, ωB97M-V's barriers are 4 kJ/mol (5%) off on average against five etch rates of silicon, in baths with no oxidant. In our own tests, three new searches in place of the one, with an earlier and less thorough way of following them up, moved 102 barriers by 4 kJ/mol (6%) on average, 13 of them by over 10, and by at most 26. Converging and vibrating the structures again in a triple-zeta basis on every atom moved 21 smaller cases' barriers by 1.2 kJ/mol (1.4%) on average, and by at most 4. The forces leave out the grid's response. Adding it, on a finer grid, moved 34 structures' free energies by 0.3 kJ/mol on average (0.4% of a typical barrier), and by at most 3.", "separate_reactants": {"about": "The zero of every level is the cluster alone at 1 mol/L, and the etchant together with its waters at 1 mol/L, each in the continuum.", "cluster": {"centre": "Si3", "centre's_charge": 1.52, "centre's_neighbours": [{"atoms": "Si3–Si2", "group": "SiH₂(B), which leaves", "length_ang": 2.339, "bond_order": 0.91, "charge": 0.23}, {"atoms": "Si3–O4", "group": "OH", "length_ang": 1.67, "bond_order": 0.71, "charge": -0.93, "hydrogen_bonds_accepted": 0, "angle_from_the_leaving_atom": 111}, {"atoms": "Si3–O5", "group": "OH", "length_ang": 1.66, "bond_order": 0.73, "charge": -0.92, "hydrogen_bonds_accepted": 0, "angle_from_the_leaving_atom": 120}, {"atoms": "Si3–O6", "group": "OH", "length_ang": 1.666, "bond_order": 0.72, "charge": -0.92, "hydrogen_bonds_accepted": 0, "angle_from_the_leaving_atom": 112}], "highest_filled_eV": -8.521, "lowest_empty_eV": 0.82}, "etchant_with_its_waters": {"molecules": "HF + 3 H₂O", "highest_filled_eV": -11.694}}, "mechanism": "associative: the centre takes a new group, and the bond breaks afterwards", "lowest_path_found": [{"point": "the reactants' complex", "molecules": "BSi₂H₈O₃⁻ + HF + 3 H₂O", "free_energy_at_25_C_kJ_per_mol": {"ωB97M-V": 18.1, "PBE0-D3(BJ)": 13.6, "r²SCAN-D4": 11.7, "LC-ωPBE-D3(BJ)": 19.6, "CCSD(T)": 20.3, "ωB97M-V in C-PCM": 15.7}, "energy_without_thermal_terms_by_ωB97M-V_kJ_per_mol": -44.2, "centre": "Si3", "centre's_charge": 1.51, "centre's_neighbours": [{"atoms": "Si3–Si2", "group": "SiH₂(B), which leaves", "length_ang": 2.347, "bond_order": 0.91, "charge": 0.22}, {"atoms": "Si3–O4", "group": "OH", "length_ang": 1.665, "bond_order": 0.73, "charge": -0.92, "hydrogen_bonds_accepted": 0, "angle_from_the_leaving_atom": 117}, {"atoms": "Si3–O5", "group": "OH", "length_ang": 1.656, "bond_order": 0.74, "charge": -0.94, "hydrogen_bonds_accepted": 0, "angle_from_the_leaving_atom": 114}, {"atoms": "Si3–O6", "group": "OH", "length_ang": 1.67, "bond_order": 0.7, "charge": -0.91, "hydrogen_bonds_accepted": 1, "angle_from_the_leaving_atom": 110}]}, {"point": "saddle 1", "what": "Between the two ends of its descents, Si3–F7 forms.", "unstable_mode_per_cm": "163i", "that_mode_mostly_changes": ["Si3–F7"], "free_energy_at_25_C_kJ_per_mol": {"ωB97M-V": 90.5, "PBE0-D3(BJ)": 89.6, "r²SCAN-D4": 84.9, "LC-ωPBE-D3(BJ)": 91.7, "CCSD(T)": 102.8, "ωB97M-V in C-PCM": 94.9}, "energy_without_thermal_terms_by_ωB97M-V_kJ_per_mol": 19.7, "centre": "Si3", "centre's_charge": 1.5, "centre's_neighbours": [{"atoms": "Si3–Si2", "group": "SiH₂(B), which leaves", "length_ang": 2.338, "bond_order": 0.91, "charge": 0.27}, {"atoms": "Si3–O4", "group": "OH", "length_ang": 1.668, "bond_order": 0.73, "charge": -0.93, "hydrogen_bonds_accepted": 0, "angle_from_the_leaving_atom": 121}, {"atoms": "Si3–O5", "group": "OH", "length_ang": 1.699, "bond_order": 0.66, "charge": -0.89, "hydrogen_bonds_accepted": 1, "angle_from_the_leaving_atom": 103}, {"atoms": "Si3–O6", "group": "OH", "length_ang": 1.7, "bond_order": 0.64, "charge": -0.88, "hydrogen_bonds_accepted": 1, "angle_from_the_leaving_atom": 117}, {"atoms": "Si3–F7", "group": "F", "length_ang": 2.378, "bond_order": 0.16, "charge": -0.81, "hydrogen_bonds_accepted": 0, "angle_from_the_leaving_atom": 85}]}, {"point": "intermediate 1", "what": "an adduct", "molecules": "BSi₂H₈O₃F²⁻ + H₃O⁺ + 2 H₂O", "free_energy_at_25_C_kJ_per_mol": {"ωB97M-V": 65.3, "PBE0-D3(BJ)": 63.1, "r²SCAN-D4": 56.5, "LC-ωPBE-D3(BJ)": 67.2, "CCSD(T)": 73.2, "ωB97M-V in C-PCM": 69.0}, "energy_without_thermal_terms_by_ωB97M-V_kJ_per_mol": -9.9, "centre": "Si3", "centre's_charge": 1.52, "centre's_neighbours": [{"atoms": "Si3–Si2", "group": "SiH₂(B), which leaves", "length_ang": 2.356, "bond_order": 0.89, "charge": 0.23}, {"atoms": "Si3–O4", "group": "OH", "length_ang": 1.697, "bond_order": 0.7, "charge": -0.93, "hydrogen_bonds_accepted": 0, "angle_from_the_leaving_atom": 125}, {"atoms": "Si3–O5", "group": "OH", "length_ang": 1.779, "bond_order": 0.54, "charge": -0.91, "hydrogen_bonds_accepted": 1, "angle_from_the_leaving_atom": 93}, {"atoms": "Si3–O6", "group": "OH", "length_ang": 1.737, "bond_order": 0.6, "charge": -0.85, "hydrogen_bonds_accepted": 1, "angle_from_the_leaving_atom": 121}, {"atoms": "Si3–F7", "group": "F", "length_ang": 1.801, "bond_order": 0.42, "charge": -0.69, "hydrogen_bonds_accepted": 0, "angle_from_the_leaving_atom": 90}]}, {"point": "saddle 2", "what": "Between the two ends of its descents, Si3–Si2 breaks, H18 moves from O6 to Si2 and H21 moves from O8 to O6.", "unstable_mode_per_cm": "252i", "that_mode_mostly_changes": ["Si2–H18", "Si2–Si3"], "free_energy_at_25_C_kJ_per_mol": {"ωB97M-V": 171.9, "PBE0-D3(BJ)": 167.0, "r²SCAN-D4": 159.3, "LC-ωPBE-D3(BJ)": 189.6, "CCSD(T)": 180.0, "ωB97M-V in C-PCM": 178.7}, "energy_without_thermal_terms_by_ωB97M-V_kJ_per_mol": 104.7, "centre": "Si3", "centre's_charge": 1.9, "centre's_neighbours": [{"atoms": "Si3–Si2", "group": "SiH₂(B), which leaves", "length_ang": 3.191, "bond_order": 0.26, "charge": -0.22}, {"atoms": "Si3–O4", "group": "OH", "length_ang": 1.662, "bond_order": 0.71, "charge": -0.93, "hydrogen_bonds_accepted": 0, "angle_from_the_leaving_atom": 177}, {"atoms": "Si3–O5", "group": "OH", "length_ang": 1.654, "bond_order": 0.71, "charge": -0.88, "hydrogen_bonds_accepted": 1, "angle_from_the_leaving_atom": 80}, {"atoms": "Si3–O6", "group": "OH", "length_ang": 1.661, "bond_order": 0.71, "charge": -0.91, "hydrogen_bonds_accepted": 1, "angle_from_the_leaving_atom": 76}, {"atoms": "Si3–F7", "group": "F", "length_ang": 1.622, "bond_order": 0.61, "charge": -0.58, "hydrogen_bonds_accepted": 0, "angle_from_the_leaving_atom": 82}], "other_changing_bonds": [{"atoms": "Si2–H18", "length_ang": 2.341, "bond_order": 0.15}]}, {"point": "the products' complex", "molecules": "SiH₃O₃F + BSiH₆⁻ + 3 H₂O", "free_energy_at_25_C_kJ_per_mol": {"ωB97M-V": -123.4, "PBE0-D3(BJ)": -105.7, "r²SCAN-D4": -120.1, "LC-ωPBE-D3(BJ)": -107.3, "CCSD(T)": -122.4, "ωB97M-V in C-PCM": -127.3}, "energy_without_thermal_terms_by_ωB97M-V_kJ_per_mol": -178.0, "centre": "Si3", "centre's_charge": 1.99, "centre's_neighbours": [{"atoms": "Si3–Si2", "group": "SiH₃(B), which leaves", "length_ang": 5.203, "bond_order": 0, "charge": 0.5}, {"atoms": "Si3–O4", "group": "OH", "length_ang": 1.619, "bond_order": 0.79, "charge": -0.95, "hydrogen_bonds_accepted": 0}, {"atoms": "Si3–O5", "group": "OH", "length_ang": 1.62, "bond_order": 0.79, "charge": -0.95, "hydrogen_bonds_accepted": 0}, {"atoms": "Si3–O6", "group": "OH", "length_ang": 1.622, "bond_order": 0.78, "charge": -0.94, "hydrogen_bonds_accepted": 0}, {"atoms": "Si3–F7", "group": "F", "length_ang": 1.618, "bond_order": 0.6, "charge": -0.6, "hydrogen_bonds_accepted": 0}]}], "barrier": {"at_25_C_kJ_per_mol": {"ωB97M-V": 171.9, "PBE0-D3(BJ)": 167.0, "r²SCAN-D4": 159.3, "LC-ωPBE-D3(BJ)": 189.6, "CCSD(T)": 180.0, "ωB97M-V in C-PCM": 178.7}, "range_over_the_methods_kJ_per_mol": 30.3, "that_range_as_percent_of_ωB97M-V's_barrier": 18, "by_ωB97M-V_it_runs": "from the separate reactants to saddle 2", "its_parts_by_ωB97M-V_kJ_per_mol": {"energy_in_a_vacuum": 108.8, "the_continuum": -4.0, "zero_point_energy": 10.9, "thermal_enthalpy": -5.2, "minus_T_times_entropy": 61.4}, "the_same_rise_by_the_structures'_B3LYP-D4_kJ_per_mol": 187.8}, "rates": [{"celsius": 25, "barrier_by_ωB97M-V_kJ_per_mol": 171.9, "log10_of_the_rate_per_second_with_1_mol_per_L_of_etchant": {"ωB97M-V": -17.3, "PBE0-D3(BJ)": -16.5, "r²SCAN-D4": -15.1, "LC-ωPBE-D3(BJ)": -20.4, "CCSD(T)": -18.7, "ωB97M-V in C-PCM": -18.5}, "log10_of_the_dilute_rate_constant_from_the_separate_reactants_by_ωB97M-V_L_per_mol_s": -17.3}, {"celsius": 80, "barrier_by_ωB97M-V_kJ_per_mol": 183.4, "log10_of_the_rate_per_second_with_1_mol_per_L_of_etchant": {"ωB97M-V": -14.3, "PBE0-D3(BJ)": -13.5, "r²SCAN-D4": -12.4, "LC-ωPBE-D3(BJ)": -16.9, "CCSD(T)": -15.5, "ωB97M-V in C-PCM": -15.3}}], "net_reaction": {"about": "That bond's reaction with the neutral reagent, between separate molecules in the continuum with no explicit water, each at 1 mol/L but for water, which is pure. Against eight measured equilibria, ωB97M-V's net reactions are 28 kJ/mol (109%) too favourable for the four in which HF replaces a borate's OH, and 6 (47%) off on average for the rest. Against the NBS tables (Wagman et al., J. Phys. Chem. Ref. Data 11, Suppl. 2, 1982), ωB97M-V in SMD hydrates a lone HF 14 kJ/mol (43%) too weakly, and a water 4 kJ/mol (16%) too strongly, which by itself makes the side with HF too high.", "smiles": "F + [BH3-][SiH2][Si](O)(O)O >> O[Si](O)(O)F + [BH3-][SiH3]", "free_energy_at_25_C_kJ_per_mol": {"ωB97M-V": -159.8, "PBE0-D3(BJ)": -139.9, "r²SCAN-D4": -157.5, "LC-ωPBE-D3(BJ)": -146.6, "CCSD(T)": -157.0, "ωB97M-V in C-PCM": -163.0}, "energy_without_thermal_terms_by_ωB97M-V_kJ_per_mol": -147.6}, "starts_in_the_search": 8306, "series": ["Si(OH)₃ bound to a substituted Si, in which what changes is the group that leaves", "Si(OH)₃–SiH₂BH₃⁻ with each etchant"], "structures_ang": {"the separate cluster": ["B 0.891 0.450 2.001", "Si -0.408 1.034 0.567", "Si -0.320 -0.442 -1.246", "O -0.747 -1.983 -0.768", "O -1.241 -0.161 -2.598", "O 1.186 -0.469 -1.957", "H 0.591 -0.702 2.337", "H 0.841 1.210 2.975", "H 2.025 0.461 1.505", "H -1.867 1.064 0.937", "H -0.184 2.386 -0.051", "H -0.516 -2.241 0.138", "H -2.201 -0.127 -2.479", "H 1.950 -0.481 -1.361"], "the reactants' complex": ["B 1.495 -1.224 -1.333", "Si 0.846 -1.942 0.445", "Si -1.160 -0.971 1.180", "O -1.945 -1.719 2.441", "O -2.362 -0.992 0.042", "O -0.920 0.636 1.564", "F 1.265 3.067 -0.410", "O 1.584 1.603 1.920", "O -1.002 2.317 -0.606", "O -1.300 0.179 -2.263", "H 1.575 0.004 -1.259", "H 0.682 -1.553 -2.209", "H 2.595 -1.711 -1.610", "H 1.782 -1.728 1.606", "H 0.576 -3.421 0.501", "H -1.426 -1.898 3.239", "H -2.119 -0.607 -0.830", "H 0.007 0.926 1.780", "H 0.282 2.747 -0.536", "H 1.630 2.128 1.093", "H 2.267 0.922 1.826", "H -1.110 1.771 0.213", "H -1.098 1.655 -1.336", "H -0.460 -0.332 -2.308", "H -1.685 0.142 -3.152"], "saddle 1": ["B 2.076 -0.896 0.480", "Si 1.758 1.101 0.524", "Si -0.301 1.830 -0.309", "O -0.521 3.396 -0.838", "O -1.291 1.819 1.073", "O -1.179 0.739 -1.273", "F 0.759 1.792 -2.437", "O -1.914 -1.503 -0.291", "O -1.593 -0.693 2.128", "O 0.046 -3.081 -0.785", "H 3.199 -1.148 0.929", "H 1.213 -1.444 1.174", "H 2.003 -1.292 -0.691", "H 2.789 1.940 -0.175", "H 1.777 1.669 1.921", "H -0.067 3.469 -1.698", "H -2.196 2.149 0.959", "H -0.684 0.728 -2.122", "H -0.713 -0.995 2.405", "H 0.149 -3.273 -1.730", "H -1.646 -0.622 -0.754", "H -1.827 -1.285 0.711", "H -1.465 0.256 1.870", "H -1.169 -2.175 -0.512", "H 0.797 -2.483 -0.557"], "intermediate 1": ["B 2.049 -0.936 0.624", "Si 1.751 1.072 0.545", "Si -0.189 1.813 -0.567", "O -0.636 3.436 -0.785", "O -1.183 1.702 0.905", "O -1.255 0.697 -1.363", "F 0.715 1.881 -2.124", "O -1.964 -1.458 -0.247", "O -1.342 -0.651 2.100", "O -0.005 -3.043 -0.806", "H 3.153 -1.184 1.124", "H 1.165 -1.471 1.304", "H 2.023 -1.391 -0.530", "H 2.901 1.803 -0.099", "H 1.716 1.694 1.920", "H -0.259 3.810 -1.595", "H -2.104 1.980 0.782", "H -0.988 0.535 -2.281", "H -0.422 -0.969 2.147", "H 0.114 -3.194 -1.757", "H -1.714 -0.573 -0.740", "H -1.788 -1.234 0.745", "H -1.259 0.286 1.740", "H -1.235 -2.127 -0.505", "H 0.757 -2.476 -0.537"], "saddle 2": ["B 2.006 -1.452 0.953", "Si 1.945 0.460 0.152", "Si -0.502 2.335 -0.675", "O -1.832 3.240 -1.093", "O -0.772 2.200 0.951", "O -0.656 1.000 -1.651", "F 0.710 3.340 -1.063", "O -1.956 -1.107 -0.580", "O -1.213 -0.430 1.741", "O -0.226 -2.900 -1.085", "H 3.027 -1.701 1.618", "H 1.029 -1.693 1.690", "H 1.983 -2.279 0.017", "H 3.250 0.598 -0.646", "H 2.333 1.415 1.287", "H -1.943 3.460 -2.030", "H -1.494 2.757 1.294", "H 0.204 0.526 -1.412", "H -0.320 -0.847 1.753", "H -1.293 -1.872 -0.811", "H -1.633 -0.314 -1.097", "H -1.730 -0.862 0.413", "H -1.034 0.527 1.587", "H -0.463 -3.773 -0.732", "H 0.579 -2.627 -0.579"], "the products' complex": ["B 1.423 1.270 -0.405", "Si 0.948 2.185 1.321", "Si -1.988 -1.570 -0.764", "O -2.472 -0.570 -1.942", "O -1.961 -0.824 0.674", "O -0.633 -2.400 -1.091", "F -3.160 -2.685 -0.754", "O -1.096 1.671 -2.435", "O -0.027 -1.429 2.416", "O 1.637 -1.843 0.256", "H 0.530 0.470 -0.672", "H 2.500 0.672 -0.292", "H 1.516 2.113 -1.303", "H 0.873 1.297 2.535", "H 1.891 3.268 1.771", "H -1.533 2.461 -2.079", "H 0.673 -1.638 1.754", "H 0.217 -2.215 -0.615", "H 1.884 -0.932 -0.019", "H -0.282 1.573 -1.896", "H -1.969 0.273 -2.114", "H 0.248 -0.574 2.788", "H -1.272 -1.065 1.355", "H 2.441 -2.381 0.182", "H -0.388 2.874 1.329"]}, "run_times": ["search by a learned potential (OrbMol-v2) plus a model of solvation (25 atoms): 584 s on 32 vCPUs (AMD EPYC).", "convergence of saddles, with the descents to their ends, by B3LYP-D4 in C-PCM water, in PySCF, 2 runs (25 atoms): 362 to 402 s each on 8 vCPUs (AMD EPYC, Intel Xeon).", "relaxation of the lowest candidates by B3LYP-D4 in C-PCM water, in PySCF, 3 runs (25 atoms): 276 to 854 s each on 8 vCPUs (AMD EPYC).", "vibrations by B3LYP-D4 in C-PCM water, in PySCF, 5 runs (25 atoms): 658 to 1,062 s each on 16 vCPUs (AMD EPYC, Intel Xeon).", "search by a learned potential (OrbMol-v2) plus a model of solvation, 2 runs (11 to 14 atoms): 103 to 238 s each on 16 vCPUs (AMD EPYC).", "relaxation of the lowest candidates by B3LYP-D4 in C-PCM water, in PySCF, 5 runs (2 to 14 atoms): 12 to 170 s each on 4 vCPUs (AMD EPYC, Intel Xeon).", "vibrations by B3LYP-D4 in C-PCM water, in PySCF, 5 runs (2 to 14 atoms): 7 to 598 s each on 4 vCPUs (AMD EPYC, Intel Xeon).", "search by a learned potential (OrbMol-v2) plus a model of solvation, 3 runs (2 to 8 atoms): 11 to 142 s each on 4 vCPUs (AMD EPYC, Intel Xeon).", "def2-TZVPD single points in PySCF, in four functionals in SMD water, and in ωB97M-V also in C-PCM and a vacuum, 10 runs (2 to 25 atoms): 11 to 846 s each on 4 vCPUs (AMD EPYC)."]}